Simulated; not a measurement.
{"formula": "Ba6As3P", "space_group": "P2_1/c", "property": "vacancy", "of": {"defect": "As vacancy", "charge": 0}, "method": {"name": "r²SCAN+rVV10 supercell, relaxed in a fixed cell", "program": "dft", "known_error": "In 25 pure metals the vacancy's energy was 0.3 eV from the measured one on average and up to 1.1 eV off, and five vacancies other than O's in compounds with a gap were 0.2 to 1.1 eV too low; no alloy or metallic compound was checked, and of magnetic compounds only two oxides, whose O vacancies were 0.3 and 0.9 eV too high."}, "notes": ["Only the neutral defect was calculated, though in a crystal with a gap a charged one may cost less.", "An element's sites are numbered in the order in which the structure lists them."], "caution": "The crystal's structure or ground state is in some doubt; see the notes after the results.", "values": {"formation_energy_with_its_atom_put_in_its_element_eV": null, "element_as": null, "change_of_net_moment_muB": null}, "structure": {"cell": {"a": 8.101, "b": 8.629, "c": 13.994, "beta": 125.21}, "sites": [["Ba", "4e", 0.1012, 0.0836, 0.2528], ["Ba", "4e", 0.2619, 0.6833, 0.0746], ["Ba", "4e", 0.3931, 0.1871, 0.074], ["As", "2a", 0, 0, 0], ["As", "4e", 0.2775, 0.077, 0.7508], ["P", "2d", 0.5, 0, 0.5]], "relaxed_in": "r²SCAN+rVV10", "starting_structure": "a calculated one from the Alexandria database"}, "ground_state": {"method": "r²SCAN+rVV10", "program": "dft", "energy_above_hull_meV_per_atom": 61, "magnetic_order": "none"}, "notes_on_the_results": {"notes": ["Its energy isn't settled. Of the 45 atoms over 5.2 Å away, it moves 6 by more than the 0.5 Å that is allowed. The largest such move is Ba's 0.72 Å, so the supercell may be too small for it, or the crystal unstable. The crystal itself has a lower form, into which the defect lets it relax. With the atom put back, the supercell of 60 atoms relaxes to 6 meV per atom under the crystal, or 0.34 eV in all. There Ba has moved furthest, by 0.59 Å, and to within 0.1 Å the space group is P2_1. In a supercell of 60 atoms that repeats every 11.8 Å, the calculation gave 3.22 eV for the vacancy on As2, against grey As (space group R-3m). That is after 0.40 eV was taken off, by an estimate, for electrons or holes that crowd the bands. The vacancy is set against the supercell relaxed without it, which lies 0.34 eV under the undistorted crystal. A lone vacancy's energy in this crystal may be very different, so nothing here counts as a value. A learned potential (PET-OMat) finds the crystal itself ready to distort, as DFT does, so DFT started from the undistorted crystal. Other minima weren't looked for, and one may be lower.", "The remaining notes are on the crystal's structure and ground state.", "At its size, the gap in r²SCAN+rVV10 is typically 20 to 40% too narrow, by our tests, and can be under half the real one."]}, "run_times": {"this_property": ["The learned potential PET-OMat, relaxations of a supercell with a vacancy (59 atoms, 2 defect positions): 56 s on 16 vCPUs (Intel Xeon).", "r²SCAN+rVV10 relaxation in a fixed cell, 5 runs (6 k-points): from 55 s (59 atoms, 9 steps) to 4.4 min (59 atoms, spin-polarised, 6 steps) on 16 vCPUs, summing to 11 min.", "r²SCAN+rVV10 single point, 8 runs: from 22 s (20 atoms, 72 k-points) to 3.8 min (60 atoms, 24 k-points) on 16 vCPUs, summing to 13 min.", "r²SCAN+rVV10 single point (20 atoms, 18 k-points): 31 s on 4 vCPUs (Intel Xeon).", "Together these used 6.7 vCPU-hours.", "Its runs, timed or not, include those on the perfect crystal, but not any shared ones behind its element's energy."]}}